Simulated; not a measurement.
{"material": "amorphous SiO₂/largely crystalline HfO₂ with an oxide layer of 50% Rb and 50% Sr, at 10.9×10¹⁴ cations/cm²", "family": "thinner and thicker dipole layers between amorphous silica and largely crystalline hafnia", "design": {"dopant": "Rb", "codopant": "Sr", "share": 50, "cations": 12}, "added_cations_1e14_per_cm2": {"Rb": 5.44, "Sr": 5.44}, "method": "Learned potentials made this structure. NEP89 quenched the two films, and PET-MAD relaxed them, and then, with every mass set to 25 u, melted the middle of the stack at 5000 K, held it at 3200 K for 4.5 ps, cooled it to 1400 K in 9 ps and then to 100 K, and relaxed it. r²SCAN at 500 eV (PAW, Γ point, dipole correction) then relaxed it for up to 12 steps, towards 0.12 eV/Å. Atoms tagged 0 stayed where the potentials put them, and those tagged 2 moved as one body. The undoped stacks' and crystalline oxides' values were calculated beforehand in the DFT code, with the same PAW files. A threshold shift is the vacuum step of a blank, which is the same stack with a layer of HfO₂, less this stack's. The blank's layer has as many cations as this one. What HSE06 adds to the blank is taken from a blank with eight. No cell was tested for whether bonds still join the silica to the hafnia.", "check_against_measurements": "At this dose the method failed its check. With La, Al and Y, mean shifts from the blank were 0.37 V off, where predicting no shift gives 0.29, though the three came out in the measured order. From the stack with no layer, which wasn't the check's zero, they were 0.20 V off. The measured values were interpolated or scaled from other doses, and the other elements and quantities are unchecked at this one. No measured shift was compared for Rb. Measured with Sr alone, in other stacks: the most negative of five caps of unknown dose (Kirsch et al., Applied Physics Letters, 2008), whose shifts were 0.25 to 0.6 V in size (Sivasubramani et al., VLSI Symposium 2007).", "limits": "There is no silicon channel, gate metal or fixed charge, and the layer was put at the interface by hand. The potentials have no explicit long-range electrostatics. PET-MAD's energies favour large dipoles more than r²SCAN's do, so it probably exaggerates differences between layers. The slab's free faces can set its gap. The melt's height is fixed by an assumed volume for each oxide, which the added thickness mostly repeats.", "note": "This is one small glass. Its step scatters from glass to glass by 0.6 to 1.2 V, depending on the layer, so only the mean of many is a prediction. A state's shares are as the DFT code divides it among the atoms, and another division would give other shares.", "zero_of_the_shifts": "The blank only adds HfO₂ to HfO₂, which should shift nothing, yet its vacuum step lies 0.41 ± 0.05 V from that of the stack with no layer, for an unknown cause. So the zero of these shifts is unsure by about that much, and those from the blank were mostly more negative than the measured ones.", "threshold_shift_of_all_cells_V": {"mean": -2.36, "standard_error": 0.113, "cells": 120, "mean_from_the_stack_with_no_layer": -1.944}, "r2SCAN": {"vacuum_step_hafnia_less_silica_eV": 0.195, "slab_gap_eV": 3.896, "highest_filled_state_shares": {"Si": 0.0, "O": 0.94, "Hf": 0.05, "Sr": 0.01, "Rb": 0.01}, "lowest_empty_state_shares": {"Si": 0.09, "O": 0.55, "Hf": 0.02, "Sr": 0.16, "Rb": 0.17}, "threshold_shift_V": -1.992, "largest_force_left_eV_per_angstrom": 0.098, "dopants": {"Rb": {"effective_coordination_number": 6.97, "oxygen_bond_angstrom": 2.983, "share_of_its_oxygens_on_Si": 0.73, "share_of_its_oxygens_on_Hf": 0.35}, "Sr": {"effective_coordination_number": 4.83, "oxygen_bond_angstrom": 2.518, "share_of_its_oxygens_on_Si": 0.48, "share_of_its_oxygens_on_Hf": 0.52}}, "Si_O_Si_bridges": 41, "oxygens_on_one_Si": 14, "O_O_bonds": 0}, "structure_from_the_learned_potentials": {"cell_angstrom": [10.5, 10.5, 31.0], "elements": "Si O Si O O O O Si Si Si O Si Si O O O O O Si O O O Si Si O O Si O O Si Si O Si O O O O O Si O O Si O O O O O Si Si O O O O Si Si O O O O O O Si Si O O O O Si O Si O O O Hf Hf O Hf Hf O Hf Hf O O O O O O O O O Hf Hf Hf O O O O O O O Hf Hf Hf Hf O O O O Hf O O O Hf O O Hf O O O O O Hf O O O O O Hf O O O O Hf O Hf Hf Hf Hf O O O O O Hf Sr O Rb Rb O Sr Sr Rb O Sr O O Sr O Rb Sr O O O Rb Rb", "tags": "111110010000110110011101010101100001001110000101001011000001110010111011222111211211211111222111121211121212111112122212112122121112111112111221111111111111111111111", "positions_angstrom": [[6.433, 6.784, 9.83], [0.518, 0.216, 12.37], [1.877, 4.236, 10.755], [6.707, 1.477, 12.265], [7.209, 0.319, 9.866], [4.228, 0.771, 6.088], [3.615, 0.023, 8.443], [10.039, 5.767, 10.024], [8.544, 1.323, 6.204], [1.654, 8.799, 6.709], [7.317, 7.693, 6.186], [6.32, 3.353, 6.241], [7.985, 5.734, 11.99], [7.375, 2.99, 9.981], [10.498, 6.438, 8.63], [6.686, 5.622, 10.969], [9.044, 6.601, 11.002], [3.289, 8.769, 6.54], [4.272, 9.977, 7.058], [6.588, 8.129, 10.723], [2.006, 2.034, 16.484], [0.988, 7.212, 16.626], [1.027, 1.058, 5.92], [5.945, 2.93, 9.266], [3.034, 5.487, 8.105], [5.13, 1.836, 10.121], [7.544, 6.204, 6.828], [0.805, 5.485, 11.002], [8.376, 9.32, 8.069], [6.102, 0.789, 10.976], [8.774, 3.344, 10.643], [3.107, 3.1, 7.215], [0.102, 6.146, 7.05], [7.594, 2.522, 5.656], [7.888, 10.376, 5.789], [9.851, 2.183, 10.942], [9.104, 5.886, 6.521], [1.35, 9.315, 8.25], [3.16, 2.679, 15.466], [9.793, 10.372, 9.943], [9.39, 4.374, 9.556], [2.081, 4.222, 7.75], [1.308, 1.248, 7.525], [0.946, 4.78, 6.742], [2.177, 1.953, 5.142], [2.006, 3.196, 11.89], [8.712, 1.345, 7.849], [5.614, 8.637, 12.016], [7.343, 9.203, 6.789], [6.665, 4.953, 6.248], [8.576, 4.179, 12.031], [1.139, 9.95, 5.662], [6.451, 8.974, 13.334], [4.06, 5.463, 9.345], [8.544, 0.18, 8.973], [5.803, 9.532, 7.18], [6.145, 2.661, 7.719], [0.892, 7.412, 6.4], [7.179, 6.339, 8.407], [7.775, 6.278, 13.435], [1.585, 3.724, 9.217], [0.221, 0.787, 10.928], [2.012, 0.276, 8.637], [4.918, 3.121, 5.404], [3.238, 5.228, 10.728], [10.025, 1.533, 5.56], [1.676, 0.75, 10.125], [2.036, 8.087, 15.707], [5.125, 4.294, 9.29], [3.613, 2.255, 5.914], [4.848, 6.855, 9.389], [4.3, 7.77, 12.349], [2.082, 9.667, 24.01], [9.088, 7.996, 25.14], [0.349, 5.559, 23.531], [2.641, 4.003, 14.726], [9.101, 2.619, 22.93], [8.063, 0.409, 17.013], [9.098, 4.57, 24.037], [2.852, 2.688, 18.454], [5.58, 7.488, 21.211], [7.339, 6.751, 25.268], [5.653, 1.248, 21.046], [7.485, 1.119, 22.778], [5.587, 1.604, 24.714], [0.526, 9.781, 18.862], [7.807, 4.224, 18.686], [3.881, 3.637, 22.49], [5.806, 7.01, 19.271], [3.477, 0.788, 18.914], [3.83, 0.268, 24.547], [7.331, 0.268, 24.558], [5.586, 8.004, 25.133], [1.64, 7.375, 19.332], [2.145, 1.954, 20.916], [1.993, 9.691, 16.081], [6.856, 2.031, 16.568], [3.841, 9.19, 25.85], [9.169, 1.839, 20.885], [9.089, 1.6, 24.73], [10.339, 7.992, 18.076], [3.723, 0.398, 20.817], [7.462, 6.158, 18.477], [3.849, 5.562, 23.53], [0.323, 3.744, 22.338], [2.088, 1.604, 24.712], [7.508, 0.253, 18.875], [2.078, 7.097, 23.333], [6.049, 3.509, 17.688], [3.767, 1.138, 22.764], [8.56, 6.962, 17.058], [7.081, 8.905, 21.316], [2.098, 2.661, 22.9], [5.599, 4.576, 24.027], [9.693, 1.473, 16.32], [0.328, 0.266, 24.557], [5.579, 7.096, 23.327], [3.839, 6.749, 25.27], [1.773, 4.33, 18.558], [0.334, 9.186, 25.858], [0.714, 1.781, 18.804], [7.586, 0.351, 20.831], [7.328, 9.189, 25.858], [3.775, 6.386, 21.525], [2.098, 4.574, 24.028], [0.339, 6.745, 25.277], [7.341, 3.61, 22.475], [7.354, 5.56, 23.53], [0.316, 6.634, 21.639], [7.377, 6.296, 21.568], [4.6, 3.585, 19.06], [5.588, 9.669, 23.998], [0.701, 0.489, 17.171], [9.45, 9.679, 21.036], [0.46, 0.58, 20.527], [8.938, 7.753, 21.403], [5.597, 2.601, 22.864], [2.085, 7.999, 25.138], [4.215, 8.916, 20.799], [9.668, 9.501, 16.877], [0.358, 1.177, 22.737], [9.092, 7.093, 23.332], [9.082, 9.663, 24.012], [2.135, 7.716, 21.194], [6.712, 7.382, 15.286], [5.044, 10.096, 11.407], [2.236, 8.013, 10.496], [0.048, 2.671, 13.73], [3.77, 1.542, 14.469], [10.272, 3.972, 19.884], [2.657, 10.169, 13.383], [10.357, 4.465, 16.471], [6.938, 9.702, 16.004], [3.461, 6.01, 18.179], [6.083, 5.403, 17.04], [1.651, 8.004, 14.112], [6.091, 0.742, 14.416], [4.184, 3.091, 16.688], [9.396, 8.728, 13.536], [3.028, 6.124, 13.651], [3.507, 7.378, 15.884], [9.125, 7.046, 19.519], [1.884, 9.748, 21.209], [4.745, 9.333, 17.742], [4.789, 3.497, 12.471]]}, "structure_after_r2SCAN": {"cell_angstrom": [10.5, 10.5, 31.0], "elements": "Si O Si O O O O Si Si Si O Si Si O O O O O Si O O O Si Si O O Si O O Si Si O Si O O O O O Si O O Si O O O O O Si Si O O O O Si Si O O O O O O Si Si O O O O Si O Si O O O Hf Hf O Hf Hf O Hf Hf O O O O O O O O O Hf Hf Hf O O O O O O O Hf Hf Hf Hf O O O O Hf O O O Hf O O Hf O O O O O Hf O O O O O Hf O O O O Hf O Hf Hf Hf Hf O O O O O Hf Sr O Rb Rb O Sr Sr Rb O Sr O O Sr O Rb Sr O O O Rb Rb", "tags": "111110010000110110011101010101100001001110000101001011000001110010111011222111211211211111222111121211121212111112122212112122121112111112111221111111111111111111111", "positions_angstrom": [[6.453, 6.871, 9.796], [0.455, 0.402, 12.402], [1.946, 4.168, 10.762], [6.7, 1.6, 12.213], [7.21, 0.403, 9.839], [4.228, 0.771, 6.088], [3.615, 0.023, 8.443], [10.095, 5.751, 10.026], [8.544, 1.323, 6.204], [1.654, 8.799, 6.709], [7.317, 7.693, 6.186], [6.32, 3.353, 6.241], [8.085, 5.857, 11.967], [7.337, 3.069, 9.972], [10.498, 6.438, 8.63], [6.771, 5.769, 10.965], [9.174, 6.659, 10.994], [3.289, 8.769, 6.54], [4.272, 9.977, 7.058], [6.733, 8.278, 10.53], [2.623, 2.629, 16.526], [1.729, 7.873, 16.332], [1.027, 1.058, 5.92], [5.918, 2.979, 9.254], [3.034, 5.487, 8.105], [5.097, 1.893, 10.111], [7.544, 6.204, 6.828], [0.811, 5.345, 11.029], [8.376, 9.32, 8.069], [6.105, 0.863, 10.952], [8.748, 3.411, 10.599], [3.107, 3.1, 7.215], [0.102, 6.146, 7.05], [7.594, 2.522, 5.656], [7.888, 10.376, 5.789], [9.823, 2.246, 10.856], [9.104, 5.886, 6.521], [1.35, 9.315, 8.25], [3.679, 3.222, 15.404], [9.789, 10.391, 9.942], [9.369, 4.417, 9.501], [2.081, 4.222, 7.75], [1.308, 1.248, 7.525], [0.946, 4.78, 6.742], [2.177, 1.953, 5.142], [2.112, 3.035, 11.824], [8.712, 1.345, 7.849], [5.834, 8.71, 11.908], [7.343, 9.203, 6.789], [6.665, 4.953, 6.248], [8.575, 4.258, 11.984], [1.139, 9.95, 5.662], [6.676, 9.16, 13.182], [4.063, 5.511, 9.341], [8.544, 0.18, 8.973], [5.803, 9.532, 7.18], [6.145, 2.661, 7.719], [0.892, 7.412, 6.4], [7.179, 6.339, 8.407], [7.919, 6.379, 13.423], [1.614, 3.69, 9.213], [0.172, 0.844, 10.921], [2.012, 0.276, 8.637], [4.918, 3.121, 5.404], [3.254, 5.211, 10.716], [10.025, 1.533, 5.56], [1.667, 0.729, 10.139], [2.825, 8.86, 15.56], [5.159, 4.371, 9.252], [3.613, 2.255, 5.914], [4.854, 6.902, 9.378], [4.728, 7.592, 12.148], [2.839, 10.214, 23.835], [9.845, 8.542, 24.965], [1.106, 6.106, 23.357], [3.035, 4.476, 14.628], [9.845, 3.172, 22.775], [8.692, 0.887, 16.832], [9.855, 5.116, 23.863], [3.498, 3.21, 18.458], [6.351, 8.029, 21.042], [8.096, 7.297, 25.093], [6.408, 1.796, 20.883], [8.22, 1.685, 22.616], [6.343, 2.15, 24.54], [1.218, 10.302, 18.757], [8.489, 4.692, 18.435], [4.638, 4.195, 22.32], [6.602, 7.549, 19.107], [4.248, 1.319, 18.764], [4.586, 0.815, 24.372], [8.087, 0.814, 24.384], [6.343, 8.551, 24.959], [2.4, 7.95, 19.15], [2.948, 2.524, 20.714], [2.706, 10.385, 16.092], [7.391, 2.428, 16.393], [4.598, 9.737, 25.675], [9.891, 2.376, 20.744], [9.846, 2.146, 24.556], [11.12, 8.512, 17.914], [4.491, 0.932, 20.664], [8.213, 6.637, 18.244], [4.606, 6.109, 23.356], [1.075, 4.291, 22.165], [2.845, 2.15, 24.538], [8.224, 0.773, 18.721], [2.834, 7.643, 23.159], [6.687, 3.999, 17.482], [4.52, 1.699, 22.596], [9.331, 7.367, 16.82], [7.826, 9.448, 21.158], [2.862, 3.217, 22.732], [6.356, 5.123, 23.852], [10.307, 2.014, 16.229], [1.085, 0.812, 24.382], [6.336, 7.642, 23.153], [4.595, 7.295, 25.096], [2.486, 4.898, 18.512], [1.091, 9.732, 25.684], [1.38, 2.33, 18.746], [8.325, 0.894, 20.682], [8.085, 9.735, 25.684], [4.524, 6.926, 21.314], [2.855, 5.12, 23.854], [1.096, 7.291, 25.102], [8.098, 4.168, 22.3], [8.111, 6.107, 23.355], [1.07, 7.194, 21.456], [8.137, 6.834, 21.399], [5.308, 4.114, 18.904], [6.345, 10.215, 23.823], [1.331, 1.061, 17.118], [10.184, 10.219, 20.918], [1.179, 1.099, 20.43], [9.68, 8.281, 21.221], [6.354, 3.148, 22.701], [2.842, 8.546, 24.964], [4.976, 9.452, 20.629], [10.35, 10.026, 16.774], [1.131, 1.726, 22.56], [9.848, 7.639, 23.157], [9.839, 10.21, 23.838], [2.893, 8.266, 21.034], [7.041, 7.761, 15.181], [5.08, 10.132, 11.361], [2.357, 8.151, 10.786], [-0.082, 2.981, 13.669], [4.183, 2.077, 14.372], [10.909, 4.501, 19.728], [2.845, 11.195, 12.893], [11.184, 4.965, 16.311], [7.663, 10.074, 15.826], [4.278, 6.491, 18.253], [6.718, 5.918, 16.896], [2.473, 8.848, 13.954], [6.322, 0.895, 14.411], [4.82, 3.712, 16.476], [10.045, 8.865, 14.172], [3.544, 6.651, 13.889], [4.284, 8.116, 15.774], [9.852, 7.584, 19.315], [2.645, 10.291, 21.066], [5.507, 9.837, 17.714], [5.188, 3.909, 12.468]]}, "run_times": ["melt and quench of 2 cells with the learned potential PET-MAD, 64 runs (165 atoms): 2,137 to 5,387 s each on 4 vCPUs (AMD EPYC, Intel Xeon).", "r²SCAN relaxation, 121 runs (165 atoms): 129 to 1,321 s each on 16 vCPUs (AMD EPYC, Intel Xeon).", "HSE06 single point, 4 runs (165 atoms): 450 to 978 s each on 16 vCPUs (AMD EPYC, Intel Xeon)."]}